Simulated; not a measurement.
{"material": "PtCoO₂ on GaN(0001)", "family": "contacts to nitride semiconductors", "design": {"semiconductor": "GaN", "face": "(0001)", "contact": "PtCoO2"}, "name": "PtCoO₂ on GaN(0001)", "semiconductor": "GaN", "semiconductor_face": "(0001)", "contact": "PtCoO2", "contact_structure": "delafossite", "contact_space_group": "R-3m", "spin": "none, so any magnetic order is left out", "terminating_element": null, "segregated_element": null, "method": "Periodic cells of alternating semiconductor and contact, each with two interfaces and its own orientation of the contact, which takes the strain. The learned potential PET-MAD chose each cell's endings and arrangement. Our DFT code then relaxed all but the semiconductor's middle in r²SCAN (PAW, 480 eV). A barrier joins r²SCAN's Fermi level to the bulk's HSE06 band edges through the electrostatic potential in that middle, with spin–orbit coupling in the valence edge. It is the named face's, and the interface energy is the mean of that face's and the opposite one's. The interface energy is against the bulk semiconductor and the strained contact, whose strain energy is the learned potential's, at the chemical potentials given, which are in the middle of any range that is left free, and against the pure element for any added atoms. That with no reservoir has each cell at the potentials that favour it least, of those that the two crystals allow. A relaxation has settled once its forces are under 0.12 eV/Å and the next step promises under 0.03 eV, or once they are under 0.35 eV/Å and two steps have gained under 0.03 eV.", "check_against_measurements": {"summary": "This method failed its comparison with measurements on such contacts. Against published electron barriers of 13 contacts on GaN and AlN, it was 1.16 eV off (root mean square), though studies of n-type and p-type layers differ by more than that among themselves. Within one study, the difference between two contacts was 1.00 eV off, which is worse than the 0.42 eV of predicting none. AlGaN₂, BN, most compounds and interface energies are unchecked. That comparison came before the search was made to favour stoichiometric faces, and a rerun of most of its cases was still worse than predicting none. The calculated gaps of GaN and AlN are 3.15 and 5.61 eV, against a measured 3.43 (Liu et al., MRS Proceedings) and 6.02 (Physical Review B 82, 075208, 2010). So these values are this method's, and aren't known to be a real contact's.", "properties": {}}, "notes": ["on this polar face the barrier is rough, as the potential's slope in the semiconductor's middle is followed in a straight line to the face", "every interface is clean and at 0 K; the search lets the outer 3 to 4 Å of each crystal mix, which for a reactive metal can take up most or all of the contact, as that may be only 11 Å thick", "the search is short and can miss the lowest arrangement, and the barriers have no image lowering or band bending", "the k-mesh is shifted to leave out the zone's centre, so states at a band's very edge aren't sampled; a negative barrier means that the Fermi level lies in the band, and its size is rough", "VASP supplied the band edges' small steps from the k-mesh to the true extrema, and the spin–orbit shift", "in choosing the cells, any more or less N than a stoichiometric face has was priced at whichever end of the semiconductor's range of chemical potentials favours it least", "the search could add or remove outer atoms, so the element that meets the contact needn't be the one that usually ends this face"], "caution": "Some of these results are doubtful; see the notes after them.", "electron_barrier_eV": -0.46, "hole_barrier_eV": 3.62, "hse06_band_gap_eV": 3.15, "interface_energy_J_per_m2": -0.99, "interface_energy_with_no_reservoir_J_per_m2": 1.37, "values_are": "means over the cells", "cells_without_a_result": 0, "barrier_standard_error_eV": 0.82, "barrier_standard_error_is": "from these cells' scatter", "chemical_potentials_against_the_elements_eV": {"Ga": -0.65, "N": -0.65, "Pt": -1.44, "Co": -1.44, "O": -0.72}, "cells": [{"contact_face": "(0001)", "contact_strains_percent": [-2.1, -2.1], "area_angstrom2": 26.4, "formula": "Co12Ga25N23O25Pt8", "electron_barrier_eV": -1.29, "hole_barrier_eV": 4.44, "interface_energy_J_per_m2": -1.11, "rough_electron_barrier_at_the_opposite_face_eV": 3.93, "k_mesh": [6, 6, 1], "largest_force_eV_per_angstrom": 0.103, "relaxation_settled": true, "thickest_mixed_layer_angstrom": 0.9, "contact_atoms": 45, "contact_atoms_over_3.6_angstrom_from_the_semiconductors": 28, "structure_from_the_learned_potential": {"lattice_angstrom": [[0.0, 5.523, 0.0], [-4.783, -2.761, 0.0], [0.952, -2.175, 37.677]], "species": ["O", "O", "O", "O", "Co", "Co", "Co", "Co", "O", "O", "O", "O", "Ga", "N", "N", "N", "Ga", "Ga", "Ga", "N", "N", "N", "Ga", "Ga", "Ga", "N", "N", "N", "Ga", "Ga", "Ga", "N", "N", "N", "Ga", "Ga", "Ga", "N", "N", "N", "Ga", "Ga", "Ga", "N", "N", "N", "Ga", "Ga", "Ga", "N", "N", "N", "Ga", "Ga", "Ga", "N", "N", "O", "Ga", "Ga", "Ga", "O", "O", "O", "O", "Co", "Co", "Co", "Co", "O", "O", "O", "O", "Pt", "Pt", "Pt", "Pt", "O", "O", "O", "O", "Co", "Co", "Co", "Co", "O", "O", "O", "O", "Pt", "Pt", "Pt", "Pt"], "cartesian_positions_angstrom": [[-1.598, 4.586, -13.199], [-1.626, 1.826, -13.154], [-3.975, 0.468, -13.154], [-3.976, 3.182, -13.154], [-0.795, 0.456, -12.202], [-0.794, 3.194, -12.202], [-3.206, -0.937, -12.201], [-3.192, 1.824, -12.105], [-4.787, -0.936, -11.243], [-0.087, 4.588, -11.137], [-2.355, 0.373, -11.138], [-2.352, 3.278, -11.137], [-1.597, 4.588, -9.917], [-1.595, 4.601, -8.096], [-0.0, 1.841, -7.966], [-3.188, 1.84, -7.973], [-3.241, 0.034, -7.491], [-1.596, 2.698, -7.489], [-4.726, 2.79, -7.494], [-3.174, -0.008, -5.488], [-0.013, -0.007, -5.489], [-1.592, 2.776, -5.487], [0.002, 1.84, -4.905], [-1.593, -0.92, -4.88], [-3.188, 1.841, -4.906], [0.0, 1.841, -2.917], [-1.594, -0.92, -2.917], [-3.188, 1.841, -2.917], [-3.188, 0.0, -2.277], [0.0, 0.0, -2.277], [-1.594, 2.761, -2.277], [-3.188, 0.0, -0.32], [0.0, 0.0, -0.32], [-1.594, 2.761, -0.32], [0.0, 1.841, 0.32], [-1.594, -0.92, 0.32], [-3.188, 1.841, 0.32], [0.0, 1.841, 2.277], [-1.594, -0.92, 2.277], [-3.188, 1.841, 2.277], [-3.188, 0.0, 2.917], [0.0, 0.0, 2.917], [-1.594, 2.761, 2.917], [-3.188, -0.0, 4.894], [-0.002, -0.002, 4.891], [-1.596, 2.76, 4.891], [-0.002, 1.84, 5.487], [-1.594, -0.924, 5.494], [-3.191, 1.843, 5.494], [-4.78, -0.919, 7.476], [-3.196, 1.843, 7.486], [-1.596, 4.594, 7.487], [-3.19, 0.001, 8.014], [-0.009, 0.01, 8.074], [-1.59, 2.748, 8.076], [-0.029, 0.005, 10.041], [-1.599, 2.733, 10.044], [-3.152, 0.025, 10.037], [-1.561, 4.552, 10.702], [-3.213, 1.903, 10.709], [-0.134, 1.757, 10.895], [-1.41, 1.039, 12.422], [-3.911, -0.403, 12.451], [-3.761, 2.372, 12.485], [-1.454, 3.884, 12.488], [-3.035, -1.728, 13.531], [-3.024, 1.02, 13.533], [-0.627, -0.335, 13.532], [-0.658, 2.424, 13.552], [-2.228, -0.347, 14.499], [-4.621, 1.037, 14.505], [-2.243, 2.412, 14.506], [-4.628, -1.719, 14.506], [-2.239, 2.411, 16.527], [-4.626, 1.032, 16.525], [-2.233, -0.35, 16.523], [-4.627, -1.727, 16.526], [-2.237, 2.414, 18.527], [-4.628, 1.034, 18.527], [-2.236, -0.348, 18.526], [-4.627, -1.729, 18.527], [-1.44, 3.794, 19.515], [-3.831, 2.414, 19.518], [-1.44, 1.033, 19.515], [-3.83, -0.348, 19.515], [-0.64, -0.347, 20.505], [-3.035, -1.729, 20.505], [-0.642, 2.414, 20.493], [-3.034, 1.035, 20.505], [-3.033, 1.025, 22.513], [-0.645, 2.412, 22.498], [-3.033, -1.724, 22.513], [-0.652, -0.349, 22.513]]}, "structure_relaxed_in_r2scan": {"lattice_angstrom": [[0.0, 5.523, 0.0], [-4.783, -2.761, 0.0], [0.954, -2.173, 37.738]], "species": ["O", "O", "O", "O", "Co", "Co", "Co", "Co", "O", "O", "O", "O", "Ga", "N", "N", "N", "Ga", "Ga", "Ga", "N", "N", "N", "Ga", "Ga", "Ga", "N", "N", "N", "Ga", "Ga", "Ga", "N", "N", "N", "Ga", "Ga", "Ga", "N", "N", "N", "Ga", "Ga", "Ga", "N", "N", "N", "Ga", "Ga", "Ga", "N", "N", "N", "Ga", "Ga", "Ga", "N", "N", "O", "Ga", "Ga", "Ga", "O", "O", "O", "O", "Co", "Co", "Co", "Co", "O", "O", "O", "O", "Pt", "Pt", "Pt", "Pt", "O", "O", "O", "O", "Co", "Co", "Co", "Co", "O", "O", "O", "O", "Pt", "Pt", "Pt", "Pt"], "cartesian_positions_angstrom": [[-1.597, 4.59, -13.222], [-1.624, 1.829, -13.189], [-3.974, 0.472, -13.189], [-3.974, 3.186, -13.189], [-0.792, 0.462, -12.228], [-0.792, 3.197, -12.228], [-3.205, -0.932, -12.228], [-3.191, 1.829, -12.141], [-4.785, -0.932, -11.262], [-0.087, 4.591, -11.165], [-2.352, 0.375, -11.165], [-2.351, 3.283, -11.165], [-1.596, 4.592, -9.92], [-1.594, 4.6, -8.1], [-0.0, 1.839, -7.95], [-3.188, 1.839, -7.966], [-3.237, 0.03, -7.487], [-1.598, 2.701, -7.485], [-4.731, 2.786, -7.488], [-3.177, -0.007, -5.482], [-0.011, -0.008, -5.482], [-1.595, 2.774, -5.481], [0.0, 1.84, -4.907], [-1.594, -0.921, -4.884], [-3.189, 1.84, -4.906], [0.0, 1.841, -2.917], [-1.594, -0.92, -2.917], [-3.188, 1.841, -2.917], [-3.188, 0.0, -2.277], [0.0, 0.0, -2.277], [-1.594, 2.761, -2.277], [-3.188, 0.0, -0.32], [0.0, 0.0, -0.32], [-1.594, 2.761, -0.32], [0.0, 1.841, 0.32], [-1.594, -0.92, 0.32], [-3.188, 1.841, 0.32], [0.0, 1.841, 2.277], [-1.594, -0.92, 2.277], [-3.188, 1.841, 2.277], [-3.188, 0.0, 2.917], [0.0, 0.0, 2.917], [-1.594, 2.761, 2.917], [-3.186, -0.001, 4.898], [-0.0, -0.001, 4.898], [-1.593, 2.759, 4.897], [0.001, 1.84, 5.492], [-1.592, -0.924, 5.495], [-3.188, 1.842, 5.495], [-4.773, -0.919, 7.476], [-3.19, 1.84, 7.479], [-1.594, 4.594, 7.48], [-3.182, 0.001, 8.034], [-0.004, 0.006, 8.085], [-1.586, 2.748, 8.089], [-0.02, -0.01, 10.032], [-1.601, 2.736, 10.04], [-3.124, 0.036, 10.015], [-1.559, 4.556, 10.717], [-3.205, 1.895, 10.73], [-0.171, 1.725, 10.92], [-1.416, 1.027, 12.385], [-3.931, -0.414, 12.435], [-3.764, 2.366, 12.492], [-1.463, 3.891, 12.491], [-3.043, -1.726, 13.547], [-3.028, 1.022, 13.556], [-0.641, -0.336, 13.55], [-0.668, 2.416, 13.564], [-2.245, -0.343, 14.528], [-4.633, 1.033, 14.531], [-2.24, 2.424, 14.541], [-4.632, -1.731, 14.534], [-2.235, 2.421, 16.549], [-4.632, 1.036, 16.543], [-2.242, -0.342, 16.544], [-4.629, -1.731, 16.546], [-2.238, 2.417, 18.55], [-4.628, 1.036, 18.549], [-2.238, -0.344, 18.548], [-4.629, -1.725, 18.549], [-1.44, 3.797, 19.545], [-3.832, 2.417, 19.546], [-1.44, 1.037, 19.545], [-3.832, -0.344, 19.545], [-0.642, -0.345, 20.539], [-3.035, -1.726, 20.539], [-0.642, 2.416, 20.529], [-3.035, 1.039, 20.539], [-3.03, 1.029, 22.549], [-0.642, 2.417, 22.537], [-3.029, -1.717, 22.549], [-0.652, -0.345, 22.549]]}}, {"contact_face": "(0001)", "contact_strains_percent": [-0.3, -0.3], "area_angstrom2": 61.6, "formula": "Co26Ga59N56O54Pt18", "electron_barrier_eV": 0.36, "hole_barrier_eV": 2.8, "interface_energy_J_per_m2": -0.87, "rough_electron_barrier_at_the_opposite_face_eV": 3.16, "k_mesh": [4, 4, 1], "largest_force_eV_per_angstrom": 0.062, "relaxation_settled": true, "thickest_mixed_layer_angstrom": 0.0, "contact_atoms": 98, "contact_atoms_over_3.6_angstrom_from_the_semiconductors": 60, "structure_from_the_learned_potential": {"lattice_angstrom": [[-1.594, 8.284, 0.0], [-6.377, -5.523, 0.0], [2.06, -0.595, 37.399]], "species": ["O", "O", "O", "O", "O", "O", "O", "O", "O", "Co", "Co", "Co", "Co", "Co", "Co", "Co", "Co", "O", "O", "O", "O", "O", "O", "O", "O", "O", "Ga", "Ga", "Ga", "N", "N", "N", "N", "N", "N", "N", "Ga", "Ga", "Ga", "Ga", "Ga", "Ga", "Ga", "N", "N", "N", "N", "N", "N", "N", "Ga", "Ga", "Ga", "Ga", "Ga", "Ga", "Ga", "N", "N", "N", "N", "N", "N", "N", "Ga", "Ga", "Ga", "Ga", "Ga", "Ga", "Ga", "N", "N", "N", "N", "N", "N", "N", "Ga", "Ga", "Ga", "Ga", "Ga", "Ga", "Ga", "N", "N", "N", "N", "N", "N", "N", "Ga", "Ga", "Ga", "Ga", "Ga", "Ga", "Ga", "N", "N", "N", "N", "N", "N", "N", "Ga", "Ga", "Ga", "Ga", "Ga", "Ga", "Ga", "N", "N", "N", "N", "N", "N", "N", "Ga", "Ga", "Ga", "Ga", "Ga", "Ga", "Ga", "N", "N", "N", "N", "N", "N", "N", "Ga", "Ga", "Ga", "Ga", "Ga", "Ga", "Ga", "O", "O", "O", "O", "O", "O", "O", "O", "O", "Co", "Co", "Co", "Co", "Co", "Co", "Co", "Co", "Co", "O", "O", "O", "O", "O", "O", "O", "O", "O", "Pt", "Pt", "Pt", "Pt", "Pt", "Pt", "Pt", "Pt", "Pt", "O", "O", "O", "O", "O", "O", "O", "O", "O", "Co", "Co", "Co", "Co", "Co", "Co", "Co", "Co", "Co", "O", "O", "O", "O", "O", "O", "O", "O", "O", "Pt", "Pt", "Pt", "Pt", "Pt", "Pt", "Pt", "Pt", "Pt"], "cartesian_positions_angstrom": [[-5.269, -2.519, -13.018], [-3.076, -0.605, -12.97], [-1.014, 1.208, -12.974], [-1.529, 3.974, -12.97], [-4.204, 4.889, -12.992], [-3.665, 2.106, -12.961], [-5.853, 0.309, -12.922], [-6.313, 3.035, -12.965], [-2.072, 6.693, -12.936], [-6.806, -2.792, -12.066], [-5.833, 4.592, -12.06], [-3.129, 3.649, -12.042], [-3.683, 6.457, -12.016], [-2.604, 0.866, -11.974], [-5.279, 1.773, -11.967], [-1.541, 8.249, -11.964], [-1.003, 5.504, -11.943], [-1.544, -0.339, -11.064], [-5.79, -4.002, -11.094], [-6.86, 1.504, -11.035], [-2.008, 2.483, -11.001], [-4.713, 3.405, -11.033], [-2.737, 5.15, -10.949], [-4.145, 0.719, -10.924], [-3.611, -2.241, -10.885], [-6.423, -1.338, -10.807], [-4.695, -0.833, -10.159], [-1.049, 3.154, -9.486], [-4.27, 4.78, -9.814], [-4.774, -0.908, -8.243], [-6.488, -3.532, -8.153], [-4.736, 4.614, -8.043], [-6.39, 1.863, -7.99], [-1.61, -0.967, -8.025], [-1.574, 4.456, -8.068], [-3.155, 1.864, -7.948], [-6.399, 0.029, -7.569], [-3.144, 0.018, -7.557], [-1.63, 8.314, -7.748], [-4.78, 2.696, -7.514], [-4.818, -2.742, -7.542], [-3.093, 5.549, -7.428], [-1.68, 2.7, -7.167], [-4.776, -2.758, -5.561], [-6.372, -0.013, -5.545], [-3.208, -0.014, -5.52], [-4.788, 2.775, -5.496], [-0.009, 0.031, -5.565], [-1.591, 2.754, -5.305], [-3.16, 5.512, -5.478], [-6.34, -3.709, -4.868], [-1.567, 4.624, -4.848], [-4.784, -0.92, -4.9], [-6.4, 1.854, -4.947], [-1.584, -0.894, -4.926], [-3.236, 1.812, -4.864], [-4.773, 4.602, -4.896], [-6.377, -3.682, -2.917], [-1.594, 4.602, -2.917], [-4.783, -0.92, -2.917], [-6.377, 1.841, -2.917], [-1.594, -0.92, -2.917], [-3.188, 1.841, -2.917], [-4.783, 4.602, -2.917], [-4.783, -2.761, -2.277], [-6.377, 0.0, -2.277], [-3.188, 0.0, -2.277], [-4.783, 2.761, -2.277], [0.0, 0.0, -2.277], [-1.594, 2.761, -2.277], [-3.188, 5.522, -2.277], [-4.783, -2.761, -0.32], [-6.377, 0.0, -0.32], [-3.188, 0.0, -0.32], [-4.783, 2.761, -0.32], [0.0, 0.0, -0.32], [-1.594, 2.761, -0.32], [-3.188, 5.522, -0.32], [-6.377, -3.682, 0.32], [-1.594, 4.602, 0.32], [-4.783, -0.92, 0.32], [-6.377, 1.841, 0.32], [-1.594, -0.92, 0.32], [-3.188, 1.841, 0.32], [-4.783, 4.602, 0.32], [-6.377, -3.682, 2.277], [-1.594, 4.602, 2.277], [-4.783, -0.92, 2.277], [-6.377, 1.841, 2.277], [-1.594, -0.92, 2.277], [-3.188, 1.841, 2.277], [-4.783, 4.602, 2.277], [-4.783, -2.761, 2.917], [-6.377, 0.0, 2.917], [-3.188, 0.0, 2.917], [-4.783, 2.761, 2.917], [0.0, 0.0, 2.917], [-1.594, 2.761, 2.917], [-3.188, 5.522, 2.917], [-4.781, -2.764, 4.878], [-6.378, -0.001, 4.876], [-3.19, -0.0, 4.876], [-4.785, 2.76, 4.876], [-0.005, -0.003, 4.878], [-1.596, 2.764, 4.878], [-3.19, 5.522, 4.877], [-6.378, -3.682, 5.499], [-1.596, 4.607, 5.508], [-4.783, -0.921, 5.502], [-6.379, 1.84, 5.502], [-1.6, -0.924, 5.508], [-3.19, 1.841, 5.502], [-4.779, 4.599, 5.508], [-6.38, -3.683, 7.459], [-4.782, -0.925, 7.463], [-3.19, 1.844, 7.463], [-6.384, 1.839, 7.463], [-1.594, 4.615, 7.473], [-4.775, 4.592, 7.473], [-1.61, -0.926, 7.473], [-1.595, 2.772, 8.075], [-0.013, -0.005, 8.075], [-4.777, -2.768, 8.075], [-3.199, 0.01, 8.094], [-6.367, 0.002, 8.094], [-4.79, 2.749, 8.093], [-3.191, 5.522, 8.117], [-1.585, 2.784, 10.036], [-0.032, -0.002, 10.037], [-4.773, -2.786, 10.036], [-6.336, 0.0, 10.06], [-3.215, 0.037, 10.06], [-4.809, 2.722, 10.06], [-3.192, 5.521, 10.107], [-6.381, -3.682, 10.596], [-1.531, 4.613, 10.696], [-4.81, 4.538, 10.697], [-1.642, -0.869, 10.698], [-3.187, 1.89, 10.704], [-4.746, -0.951, 10.705], [-6.427, 1.82, 10.706], [-2.737, 2.668, 12.504], [-4.302, -1.73, 12.505], [-7.329, 1.822, 12.506], [-6.384, -3.683, 12.514], [-5.284, 3.787, 12.514], [-7.025, -0.942, 12.515], [-2.06, -0.085, 12.517], [-4.789, 0.919, 12.526], [-3.197, 5.523, 12.646], [-1.593, 1.502, 13.515], [-6.893, 3.396, 13.515], [-5.884, -2.141, 13.515], [-6.374, 0.597, 13.535], [-3.719, -0.293, 13.536], [-4.276, 2.453, 13.535], [-2.626, 7.031, 13.569], [-4.789, 5.261, 13.568], [-2.173, 4.273, 13.568], [-0.497, 0.31, 14.484], [-1.088, 3.03, 14.482], [-4.814, -3.341, 14.482], [-3.188, 1.231, 14.49], [-5.859, 2.151, 14.489], [-5.321, -0.623, 14.49], [-1.586, 5.788, 14.515], [-2.638, -1.502, 14.516], [-3.769, 3.995, 14.513], [-1.598, 5.809, 16.512], [-3.747, 3.989, 16.509], [-1.079, 3.05, 16.493], [-5.858, 2.143, 16.499], [-3.196, 1.226, 16.499], [-0.525, 0.304, 16.496], [-5.321, -0.619, 16.499], [-2.654, -1.523, 16.513], [-4.802, -3.365, 16.494], [-1.602, 5.828, 18.509], [-3.729, 3.987, 18.504], [-1.073, 3.066, 18.498], [-5.855, 2.141, 18.504], [-3.2, 1.222, 18.505], [-0.542, 0.301, 18.502], [-5.322, -0.613, 18.505], [-2.666, -1.533, 18.511], [-4.791, -3.375, 18.498], [-7.452, 1.837, 19.476], [-3.199, 5.522, 19.473], [-6.917, -0.923, 19.47], [-5.323, 3.681, 19.467], [-2.667, 2.757, 19.468], [-6.387, -3.685, 19.466], [-4.79, 0.915, 19.479], [-2.136, -0.004, 19.48], [-4.259, -1.841, 19.474], [-6.917, 3.374, 20.431], [-2.671, 7.053, 20.447], [-6.387, 0.611, 20.446], [-4.791, 5.217, 20.428], [-2.135, 4.292, 20.427], [-5.855, -2.152, 20.431], [-4.26, 2.454, 20.436], [-1.602, 1.533, 20.436], [-3.725, -0.313, 20.461], [-2.139, 4.29, 22.429], [-4.26, 2.445, 22.444], [-1.608, 1.521, 22.45], [-6.388, 0.595, 22.457], [-3.759, -0.299, 22.502], [-2.643, 7.069, 22.476], [-5.855, -2.149, 22.441], [-4.796, 5.192, 22.445], [-6.921, 3.37, 22.438]]}, "structure_relaxed_in_r2scan": {"lattice_angstrom": [[-1.594, 8.284, 0.0], [-6.377, -5.523, 0.0], [2.059, -0.583, 37.424]], "species": ["O", "O", "O", "O", "O", "O", "O", "O", "O", "Co", "Co", "Co", "Co", "Co", "Co", "Co", "Co", "O", "O", "O", "O", "O", "O", "O", "O", "O", "Ga", "Ga", "Ga", "N", "N", "N", "N", "N", "N", "N", "Ga", "Ga", "Ga", "Ga", "Ga", "Ga", "Ga", "N", "N", "N", "N", "N", "N", "N", "Ga", "Ga", "Ga", "Ga", "Ga", "Ga", "Ga", "N", "N", "N", "N", "N", "N", "N", "Ga", "Ga", "Ga", "Ga", "Ga", "Ga", "Ga", "N", "N", "N", "N", "N", "N", "N", "Ga", "Ga", "Ga", "Ga", "Ga", "Ga", "Ga", "N", "N", "N", "N", "N", "N", "N", "Ga", "Ga", "Ga", "Ga", "Ga", "Ga", "Ga", "N", "N", "N", "N", "N", "N", "N", "Ga", "Ga", "Ga", "Ga", "Ga", "Ga", "Ga", "N", "N", "N", "N", "N", "N", "N", "Ga", "Ga", "Ga", "Ga", "Ga", "Ga", "Ga", "N", "N", "N", "N", "N", "N", "N", "Ga", "Ga", "Ga", "Ga", "Ga", "Ga", "Ga", "O", "O", "O", "O", "O", "O", "O", "O", "O", "Co", "Co", "Co", "Co", "Co", "Co", "Co", "Co", "Co", "O", "O", "O", "O", "O", "O", "O", "O", "O", "Pt", "Pt", "Pt", "Pt", "Pt", "Pt", "Pt", "Pt", "Pt", "O", "O", "O", "O", "O", "O", "O", "O", "O", "Co", "Co", "Co", "Co", "Co", "Co", "Co", "Co", "Co", "O", "O", "O", "O", "O", "O", "O", "O", "O", "Pt", "Pt", "Pt", "Pt", "Pt", "Pt", "Pt", "Pt", "Pt"], "cartesian_positions_angstrom": [[-5.258, -2.5, -13.008], [-3.097, -0.614, -12.966], [-1.011, 1.198, -12.983], [-1.524, 3.978, -12.97], [-4.2, 4.886, -12.996], [-3.657, 2.102, -12.964], [-5.831, 0.284, -12.922], [-6.311, 3.027, -12.978], [-2.066, 6.689, -12.949], [-6.804, -2.802, -12.068], [-5.833, 4.586, -12.066], [-3.126, 3.65, -12.044], [-3.675, 6.458, -12.02], [-2.599, 0.861, -11.971], [-5.274, 1.769, -11.972], [-1.536, 8.245, -11.973], [-0.996, 5.509, -11.948], [-1.536, -0.342, -11.057], [-5.785, -4.009, -11.09], [-6.855, 1.505, -11.034], [-2.01, 2.482, -10.996], [-4.708, 3.4, -11.037], [-2.733, 5.147, -10.953], [-4.143, 0.719, -10.911], [-3.604, -2.249, -10.887], [-6.416, -1.341, -10.824], [-4.691, -0.844, -10.17], [-1.031, 3.166, -9.494], [-4.273, 4.762, -9.809], [-4.781, -0.902, -8.248], [-6.497, -3.526, -8.148], [-4.745, 4.62, -8.04], [-6.404, 1.872, -7.968], [-1.611, -0.953, -8.003], [-1.58, 4.46, -8.079], [-3.169, 1.865, -7.932], [-6.403, 0.018, -7.562], [-3.168, 0.02, -7.551], [-1.643, 8.346, -7.718], [-4.784, 2.716, -7.5], [-4.823, -2.734, -7.538], [-3.094, 5.541, -7.427], [-1.683, 2.711, -7.164], [-4.778, -2.757, -5.56], [-6.373, -0.012, -5.545], [-3.207, -0.013, -5.515], [-4.79, 2.773, -5.49], [-0.009, 0.027, -5.565], [-1.594, 2.754, -5.304], [-3.162, 5.514, -5.477], [-6.341, -3.7, -4.868], [-1.572, 4.624, -4.846], [-4.788, -0.924, -4.897], [-6.399, 1.847, -4.936], [-1.59, -0.9, -4.919], [-3.23, 1.813, -4.859], [-4.779, 4.609, -4.894], [-6.377, -3.682, -2.917], [-1.594, 4.602, -2.917], [-4.783, -0.92, -2.917], [-6.377, 1.841, -2.917], [-1.594, -0.92, -2.917], [-3.188, 1.841, -2.917], [-4.783, 4.602, -2.917], [-4.783, -2.761, -2.277], [-6.377, 0.0, -2.277], [-3.188, 0.0, -2.277], [-4.783, 2.761, -2.277], [0.0, 0.0, -2.277], [-1.594, 2.761, -2.277], [-3.188, 5.522, -2.277], [-4.783, -2.761, -0.32], [-6.377, 0.0, -0.32], [-3.188, 0.0, -0.32], [-4.783, 2.761, -0.32], [0.0, 0.0, -0.32], [-1.594, 2.761, -0.32], [-3.188, 5.522, -0.32], [-6.377, -3.682, 0.32], [-1.594, 4.602, 0.32], [-4.783, -0.92, 0.32], [-6.377, 1.841, 0.32], [-1.594, -0.92, 0.32], [-3.188, 1.841, 0.32], [-4.783, 4.602, 0.32], [-6.377, -3.682, 2.277], [-1.594, 4.602, 2.277], [-4.783, -0.92, 2.277], [-6.377, 1.841, 2.277], [-1.594, -0.92, 2.277], [-3.188, 1.841, 2.277], [-4.783, 4.602, 2.277], [-4.783, -2.761, 2.917], [-6.377, 0.0, 2.917], [-3.188, 0.0, 2.917], [-4.783, 2.761, 2.917], [0.0, 0.0, 2.917], [-1.594, 2.761, 2.917], [-3.188, 5.522, 2.917], [-4.78, -2.764, 4.885], [-6.377, -0.001, 4.884], [-3.19, 0.0, 4.884], [-4.784, 2.76, 4.884], [-0.005, -0.002, 4.885], [-1.596, 2.765, 4.885], [-3.19, 5.522, 4.884], [-6.378, -3.682, 5.494], [-1.596, 4.607, 5.502], [-4.783, -0.922, 5.496], [-6.379, 1.84, 5.496], [-1.6, -0.924, 5.502], [-3.19, 1.841, 5.496], [-4.779, 4.599, 5.502], [-6.379, -3.682, 7.46], [-4.782, -0.925, 7.464], [-3.189, 1.845, 7.464], [-6.384, 1.839, 7.464], [-1.594, 4.615, 7.473], [-4.775, 4.592, 7.473], [-1.61, -0.925, 7.473], [-1.595, 2.772, 8.069], [-0.013, -0.005, 8.069], [-4.776, -2.769, 8.069], [-3.2, 0.01, 8.086], [-6.366, 0.002, 8.086], [-4.79, 2.748, 8.086], [-3.191, 5.522, 8.108], [-1.584, 2.785, 10.032], [-0.032, -0.002, 10.033], [-4.772, -2.787, 10.033], [-6.336, -0.001, 10.054], [-3.214, 0.036, 10.054], [-4.808, 2.722, 10.054], [-3.192, 5.521, 10.1], [-6.381, -3.683, 10.595], [-1.533, 4.612, 10.689], [-4.81, 4.539, 10.689], [-1.64, -0.871, 10.69], [-3.188, 1.888, 10.697], [-4.747, -0.949, 10.698], [-6.424, 1.819, 10.698], [-2.74, 2.666, 12.498], [-4.301, -1.731, 12.499], [-7.329, 1.818, 12.499], [-6.385, -3.684, 12.509], [-5.28, 3.781, 12.512], [-7.026, -0.938, 12.512], [-2.066, -0.09, 12.513], [-4.791, 0.917, 12.525], [-3.197, 5.52, 12.648], [-1.597, 1.501, 13.516], [-6.893, 3.391, 13.515], [-5.882, -2.14, 13.515], [-6.376, 0.599, 13.541], [-3.722, -0.297, 13.542], [-4.274, 2.449, 13.54], [-2.632, 7.03, 13.574], [-4.788, 5.253, 13.574], [-2.171, 4.275, 13.573], [-0.499, 0.309, 14.488], [-1.086, 3.028, 14.487], [-4.817, -3.347, 14.487], [-3.188, 1.224, 14.5], [-5.857, 2.152, 14.499], [-5.326, -0.623, 14.5], [-1.587, 5.794, 14.524], [-2.645, -1.508, 14.524], [-3.764, 3.988, 14.522], [-1.596, 5.81, 16.521], [-3.748, 3.99, 16.518], [-1.078, 3.05, 16.502], [-5.856, 2.145, 16.51], [-3.195, 1.226, 16.51], [-0.521, 0.305, 16.504], [-5.321, -0.617, 16.511], [-2.653, -1.524, 16.522], [-4.805, -3.363, 16.502], [-1.6, 5.827, 18.516], [-3.73, 3.986, 18.511], [-1.073, 3.066, 18.503], [-5.854, 2.14, 18.51], [-3.2, 1.222, 18.511], [-0.541, 0.3, 18.506], [-5.322, -0.613, 18.512], [-2.666, -1.533, 18.517], [-4.792, -3.375, 18.503], [-7.452, 1.837, 19.485], [-3.2, 5.523, 19.483], [-6.917, -0.923, 19.482], [-5.323, 3.682, 19.477], [-2.666, 2.758, 19.479], [-6.387, -3.684, 19.477], [-4.789, 0.914, 19.489], [-2.136, -0.005, 19.49], [-4.258, -1.842, 19.485], [-6.919, 3.374, 20.444], [-2.67, 7.054, 20.458], [-6.387, 0.61, 20.459], [-4.792, 5.216, 20.441], [-2.136, 4.293, 20.442], [-5.854, -2.153, 20.448], [-4.26, 2.453, 20.448], [-1.603, 1.531, 20.452], [-3.726, -0.312, 20.472], [-2.139, 4.298, 22.453], [-4.254, 2.45, 22.462], [-1.601, 1.524, 22.473], [-6.384, 0.597, 22.478], [-3.765, -0.278, 22.529], [-2.622, 7.08, 22.504], [-5.849, -2.141, 22.466], [-4.802, 5.175, 22.474], [-6.921, 3.376, 22.459]]}}], "notes_on_the_results": {"notes": ["at electron barriers under 0.29 eV the Fermi level is inside r²SCAN's own conduction band, whose electrons may hold the barrier up", "a negative interface energy may mean that the two crystals gain by reacting, or may come from where a free chemical potential was put in its range. The barrier is that of the arrangements found, and another search could give a different one", "the search could add or remove atoms at the chemical potentials given, as if from a reservoir, and the interface energy includes what that gained; had the two crystals been their only source, with pure elements left over, the same cells would give 1.37 J/m², or less if those elements reacted in turn"]}, "run_times": ["structure search with the learned potential PET-MAD, 2 runs (93 to 213 atoms): 562 to 1,150 s each on 16 vCPUs (AMD EPYC).", "r²SCAN relaxation in our DFT code, 2 runs (93 to 213 atoms): 280 to 391 s each on 16 vCPUs (AMD EPYC, Intel Xeon).", "r²SCAN single point in our DFT code (93 atoms): 311 s on 16 vCPUs (AMD EPYC).", "r²SCAN single point in our DFT code (213 atoms): 461 s on 16 vCPUs (Intel Xeon)."]}